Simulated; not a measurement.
{"material": "amorphous B₀.₇Sc₀.₃O₁.₅ on AlGaAs₂", "family": "amorphous insulators on silicon, germanium and other cubic channels", "design": {"channel": "AlGaAs2", "host": "B", "guest": "Sc", "share": 0.3, "nitrogen": 0}, "what": "one periodic stack of amorphous B₀.₇Sc₀.₃O₁.₅ and AlGaAs₂(001), with two interfaces", "formula": "Al24Ga24Sc18As40B42O102", "method": "A stack is periodic, with two abrupt interfaces on AlGaAs₂(001), and has no native oxide, interlayer, hydrogen or fixed charge. Both of the channel's faces end in Al and Ga. The insulator has just enough extra anions to take the electrons of the faces' cut bonds. The channel is an unstrained, ordered cell of eight atoms, and not a random alloy. The insulator was melted and quenched between the faces by the learned potential PET-MAD, with every mass set to 25 u, under restraints that keep the channel whole, its back bonds free of anions, the anions apart and the film unpolarised. Then r²SCAN relaxed it for up to about eight steps at one k-point, with the channel's inner planes held, and lined up the two sides by the potentials at their atoms. The insulator's edges are medians over 6 cells of the glass alone, which PET-MAD quenched and r²SCAN relaxed. They are from PBE0 with 1/ε∞ of exact exchange, in one snapshot of PET-MAD's zero-point and 300 K vibrations. The channel's edges are HSE06's at r²SCAN's lattice, with the valence edge raised as spin–orbit coupling raises r²SCAN's. The code is our DFT code, but for the channel's lattice and spin–orbit shift and the glass's ε∞, which are VASP's.", "check_against_measurements": {"summary": "This method failed its check, against internal photoemission from one group on 12 channels and photoemission from seven groups on silicon. Between channels, a change in the insulator's conduction edge over the channel's valence edge was 0.68 eV off (root mean square), where 0.5 was allowed and predicting no change gives 0.70. A change of insulator was 0.69 eV off for electrons, against 0.64, and 0.87 for holes, against 0.92. Without silica, both were about twice as far off as predicting no change. Against internal photoemission, the conduction edges of insulators other than silica lay 0.5 eV too low on silicon, on average, and 0.5 eV too high on germanium. Barriers for holes were 0.7 eV too high on average, and Al₂O₃'s and HfO₂'s on silicon 0.9 to 2.3 eV too high. Nine of the alloy channels weren't compared, SiGe among them. The channel's gap, which the barrier for electrons subtracts, is unchecked, as are the density, the permittivity and the bonds.", "properties": {}}, "caveats": ["The potential feels no long-range field, and it sets where the ions near the interface end up, and so the interface's dipole. Melting eight pairs again in r²SCAN moved their mean barriers by up to 0.7 eV, and the standard errors leave that out.", "A stack has a gap if r²SCAN gives it over 0.3 eV at its one k-point. The others are averaged in, and the mean is unsound if they are the majority.", "By our own rule, a cell is partly crystallised if its cations' strongest Bragg peak is over half a perfect crystal's. Glassy ones have 0.15 to 0.4 of it, and some lie between.", "The hybrid's gaps of these glasses can miss those of real films by about 2 eV either way. Silica's is 9.9 eV against a measured 8.9 (Afanas'ev and Stesmans, 2000)."], "this_stack": {"electron_barrier_ev": 1.907, "hole_barrier_ev": 4.594, "r2scan_gap_at_one_k_point_ev": 1.952}, "mean_of_all_stacks": {"electron_barrier_ev": 2.104, "hole_barrier_ev": 4.394, "percent_with_a_gap": 100.0}, "partly_crystallised": false, "strongest_bragg_peak_of_the_cations": 0.129, "mean_atom_of_the_channel_faces": {"bonds_to_insulator_anions": 2.0, "bonds_to_insulator_cations": 0.062, "bonds_along_the_face": 0.0, "share_with_under_four_bonds": 0.062}, "largest_force_left_ev_angstrom": 0.108, "quench_ps": 14.4, "structure_from_learned_potential": {"lattice_angstrom": [[11.347, 0.0, 0.0], [0.0, 11.347, 0.0], [0.0, 0.0, 32.858]], "sites_fractional": [["Al", 0.9718, 0.9712, 0.4358], ["Ga", 0.2733, 0.283, 0.418], ["Al", 0.0168, 0.5141, 0.4447], ["Ga", 0.2914, 0.7761, 0.4228], ["Al", 0.4945, 0.9854, 0.4242], ["Ga", 0.7168, 0.2031, 0.4227], ["Al", 0.4886, 0.4267, 0.4619], ["Ga", 0.7699, 0.7668, 0.4293], ["As", 0.1091, 0.3825, 0.3897], ["As", 0.3737, 0.1222, 0.385], ["As", 0.1239, 0.8774, 0.3908], ["As", 0.3904, 0.6136, 0.3899], ["As", 0.6128, 0.3745, 0.3975], ["As", 0.8761, 0.1101, 0.387], ["As", 0.628, 0.8689, 0.3838], ["As", 0.8858, 0.6186, 0.3929], ["Al", 0.997, 0.2493, 0.3458], ["Ga", 0.2433, 0.9975, 0.3447], ["Al", 0.0023, 0.7464, 0.3474], ["Ga", 0.2511, 0.5085, 0.3472], ["Al", 0.5018, 0.2535, 0.3458], ["Ga", 0.7468, 0.9955, 0.3428], ["Al", 0.4959, 0.7429, 0.3449], ["Ga", 0.7519, 0.501, 0.3499], ["As", 0.1246, 0.125, 0.3022], ["As", 0.3754, 0.375, 0.3022], ["As", 0.1246, 0.625, 0.3022], ["As", 0.3754, 0.875, 0.3022], ["As", 0.6246, 0.125, 0.3022], ["As", 0.8754, 0.375, 0.3022], ["As", 0.6246, 0.625, 0.3022], ["As", 0.8754, 0.875, 0.3022], ["Al", 0.0, 0.0, 0.259], ["Ga", 0.25, 0.25, 0.259], ["Al", 0.0, 0.5, 0.259], ["Ga", 0.25, 0.75, 0.259], ["Al", 0.5, 0.0, 0.259], ["Ga", 0.75, 0.25, 0.259], ["Al", 0.5, 0.5, 0.259], ["Ga", 0.75, 0.75, 0.259], ["As", 0.1246, 0.375, 0.2158], ["As", 0.3754, 0.125, 0.2158], ["As", 0.1246, 0.875, 0.2158], ["As", 0.3754, 0.625, 0.2158], ["As", 0.6246, 0.375, 0.2158], ["As", 0.8754, 0.125, 0.2158], ["As", 0.6246, 0.875, 0.2158], ["As", 0.8754, 0.625, 0.2158], ["Al", 0.0, 0.25, 0.1727], ["Ga", 0.25, 0.0, 0.1727], ["Al", 0.0, 0.75, 0.1727], ["Ga", 0.25, 0.5, 0.1727], ["Al", 0.5, 0.25, 0.1727], ["Ga", 0.75, 0.0, 0.1727], ["Al", 0.5, 0.75, 0.1727], ["Ga", 0.75, 0.5, 0.1727], ["As", 0.1246, 0.125, 0.1295], ["As", 0.3754, 0.375, 0.1295], ["As", 0.1246, 0.625, 0.1295], ["As", 0.3754, 0.875, 0.1295], ["As", 0.6246, 0.125, 0.1295], ["As", 0.8754, 0.375, 0.1295], ["As", 0.6246, 0.625, 0.1295], ["As", 0.8754, 0.875, 0.1295], ["Al", 0.9944, 0.9997, 0.0838], ["Ga", 0.2444, 0.2566, 0.0881], ["Al", 0.9952, 0.5021, 0.0851], ["Ga", 0.2524, 0.7489, 0.0872], ["Al", 0.5071, 0.9925, 0.087], ["Ga", 0.7531, 0.2499, 0.0838], ["Al", 0.5064, 0.494, 0.0864], ["Ga", 0.7509, 0.7562, 0.0824], ["As", 0.1153, 0.3702, 0.0418], ["As", 0.3826, 0.1318, 0.0529], ["As", 0.1264, 0.8688, 0.0428], ["As", 0.3808, 0.6225, 0.0469], ["As", 0.6337, 0.3795, 0.0407], ["As", 0.8663, 0.1193, 0.0373], ["As", 0.6195, 0.8772, 0.0363], ["As", 0.8833, 0.6328, 0.0397], ["Al", 0.0132, 0.2242, 0.996], ["Ga", 0.2526, 0.0156, 0.0131], ["Al", 0.0381, 0.7232, 0.9948], ["Ga", 0.2398, 0.5108, 0.0075], ["Al", 0.5077, 0.2382, 0.0052], ["Ga", 0.7092, 0.0302, 0.989], ["Al", 0.5102, 0.7223, 0.9971], ["Ga", 0.7337, 0.5362, 0.9969], ["B", 0.7078, 0.7195, 0.5906], ["O", 0.5929, 0.6782, 0.5803], ["Sc", 0.9978, 0.1318, 0.6887], ["O", 0.9547, 0.3682, 0.5858], ["O", 0.1908, 0.1993, 0.9228], ["O", 0.7255, 0.7124, 0.7196], ["B", 0.0236, 0.1691, 0.4912], ["O", 0.2561, 0.6339, 0.8606], ["B", 0.2318, 0.0112, 0.5361], ["O", 0.6113, 0.6147, 0.6699], ["O", 0.9843, 0.4612, 0.4924], ["B", 0.6821, 0.5007, 0.8545], ["Sc", 0.8371, 0.1586, 0.831], ["O", 0.3199, 0.0193, 0.5099], ["O", 0.7341, 0.4188, 0.7497], ["O", 0.9368, 0.281, 0.7209], ["O", 0.1573, 0.6327, 0.9794], ["B", 0.5913, 0.8851, 0.7949], ["O", 0.5803, 0.3377, 0.6621], ["B", 0.4773, 0.8477, 0.6622], ["Sc", 0.0695, 0.4345, 0.5414], ["B", 0.8321, 0.7598, 0.7029], ["B", 0.0564, 0.2015, 0.8493], ["B", 0.6987, 0.3286, 0.6574], ["B", 0.6238, 0.7084, 0.6929], ["B", 0.1782, 0.2159, 0.5358], ["Sc", 0.4858, 0.0946, 0.9205], ["B", 0.2601, 0.7494, 0.7481], ["Sc", 0.8854, 0.9118, 0.6222], ["O", 0.4063, 0.8813, 0.447], ["O", 0.7973, 0.0123, 0.8651], ["O", 0.5537, 0.7532, 0.5105], ["B", 0.7314, 0.0431, 0.9008], ["O", 0.7339, 0.4923, 0.8156], ["O", 0.9147, 0.7851, 0.8833], ["B", 0.3982, 0.3981, 0.9486], ["O", 0.3364, 0.6795, 0.7702], ["O", 0.5509, 0.8054, 0.6936], ["O", 0.496, 0.9208, 0.9219], ["Sc", 0.0656, 0.5911, 0.7011], ["O", 0.3595, 0.7851, 0.8907], ["O", 0.0342, 0.0725, 0.4692], ["O", 0.5297, 0.3507, 0.5086], ["B", 0.6297, 0.1024, 0.4904], ["O", 0.0304, 0.8744, 0.594], ["B", 0.9126, 0.0133, 0.7633], ["O", 0.9682, 0.4453, 0.6748], ["B", 0.5013, 0.4214, 0.5416], ["O", 0.4041, 0.2303, 0.5834], ["B", 0.4174, 0.7293, 0.7948], ["O", 0.7906, 0.6407, 0.6011], ["O", 0.4496, 0.6943, 0.831], ["O", 0.6841, 0.6699, 0.4619], ["O", 0.7318, 0.1762, 0.4851], ["O", 0.3998, 0.4937, 0.6398], ["O", 0.7284, 0.8442, 0.5922], ["O", 0.1734, 0.1066, 0.5528], ["O", 0.7433, 0.5341, 0.8877], ["O", 0.7658, 0.0001, 0.9379], ["O", 0.4763, 0.8571, 0.5639], ["O", 0.4046, 0.3059, 0.974], ["O", 0.2268, 0.8884, 0.6205], ["B", 0.9978, 0.7684, 0.9108], ["B", 0.1591, 0.7107, 0.8576], ["B", 0.1455, 0.8884, 0.5885], ["O", 0.7629, 0.2233, 0.5544], ["O", 0.0698, 0.5699, 0.583], ["Sc", 0.5759, 0.4999, 0.6274], ["B", 0.2113, 0.1268, 0.954], ["O", 0.8698, 0.3725, 0.8943], ["B", 0.5583, 0.0477, 0.7469], ["O", 0.4284, 0.5919, 0.8942], ["O", 0.3135, 0.4845, 0.9548], ["O", 0.3514, 0.3733, 0.4518], ["B", 0.2795, 0.7844, 0.6297], ["O", 0.9583, 0.2751, 0.9513], ["O", 0.4714, 0.8389, 0.7798], ["O", 0.1594, 0.1587, 0.6807], ["O", 0.3819, 0.7779, 0.6521], ["O", 0.8826, 0.7003, 0.8009], ["B", 0.7252, 0.3935, 0.7903], ["O", 0.1349, 0.1281, 0.9876], ["Sc", 0.8253, 0.5878, 0.7614], ["B", 0.5841, 0.6621, 0.483], ["O", 0.5894, 0.071, 0.527], ["B", 0.2037, 0.6404, 0.4837], ["O", 0.2338, 0.2682, 0.6261], ["O", 0.0003, 0.1859, 0.8139], ["O", 0.6194, 0.1282, 0.6097], ["O", 0.8184, 0.4829, 0.9535], ["O", 0.223, 0.3097, 0.5567], ["O", 0.9246, 0.2105, 0.5101], ["O", 0.916, 0.0876, 0.6326], ["B", 0.3129, 0.5069, 0.6629], ["Sc", 0.9119, 0.518, 0.6185], ["O", 0.131, 0.6109, 0.4536], ["O", 0.4766, 0.4018, 0.9164], ["O", 0.6404, 0.1182, 0.8938], ["O", 0.4044, 0.76, 0.9584], ["O", 0.388, 0.6843, 0.5471], ["Sc", 0.5692, 0.2257, 0.5626], ["O", 0.2614, 0.745, 0.4794], ["Sc", 0.5298, 0.1505, 0.6639], ["B", 0.9386, 0.2852, 0.9117], ["B", 0.5099, 0.7376, 0.5527], ["O", 0.5085, 0.5693, 0.4798], ["O", 0.6152, 0.9924, 0.7783], ["Sc", 0.8237, 0.846, 0.8391], ["O", 0.7268, 0.2798, 0.8022], ["O", 0.2263, 0.5171, 0.6867], ["O", 0.578, 0.128, 0.9777], ["B", 0.4273, 0.8283, 0.9233], ["O", 0.9754, 0.202, 0.8829], ["O", 0.2258, 0.6805, 0.6168], ["Sc", 0.3776, 0.8532, 0.5089], ["O", 0.5652, 0.4766, 0.8563], ["O", 0.1122, 0.7234, 0.8974], ["Sc", 0.7601, 0.235, 0.737], ["O", 0.1236, 0.7628, 0.8238], ["O", 0.7552, 0.4046, 0.6308], ["O", 0.3956, 0.4764, 0.5459], ["O", 0.152, 0.7152, 0.7375], ["O", 0.3672, 0.1742, 0.6717], ["B", 0.8086, 0.2046, 0.5175], ["O", 0.8357, 0.8367, 0.6729], ["O", 0.9872, 0.7861, 0.9511], ["O", 0.6057, 0.1332, 0.724], ["O", 0.4456, 0.0084, 0.737], ["O", 0.0321, 0.6529, 0.6453], ["O", 0.6114, 0.6244, 0.98], ["O", 0.8677, 0.875, 0.4521], ["O", 0.762, 0.2357, 0.6721], ["O", 0.5753, 0.4083, 0.5739], ["B", 0.2556, 0.198, 0.6606], ["O", 0.5092, 0.9525, 0.6453], ["B", 0.4022, 0.9066, 0.7505], ["O", 0.297, 0.8637, 0.7395], ["B", 0.379, 0.6772, 0.8658], ["B", 0.2494, 0.1879, 0.8852], ["O", 0.2304, 0.5686, 0.5173], ["O", 0.1207, 0.243, 0.5004], ["O", 0.1762, 0.2076, 0.8522], ["B", 0.9548, 0.3981, 0.7132], ["O", 0.8292, 0.0997, 0.7692], ["O", 0.3016, 0.0477, 0.9585], ["Sc", 0.85, 0.2445, 0.6084], ["Sc", 0.2691, 0.6497, 0.9298], ["B", 0.8106, 0.4643, 0.9138], ["O", 0.588, 0.0829, 0.452], ["O", 0.9274, 0.7084, 0.7225], ["Sc", 0.5899, 0.9622, 0.5889], ["B", 0.1112, 0.6393, 0.6138], ["O", 0.9253, 0.9307, 0.7943], ["O", 0.3629, 0.1605, 0.8836], ["O", 0.1974, 0.9004, 0.5499], ["Sc", 0.0168, 0.7851, 0.7767], ["O", 0.977, 0.0019, 0.729], ["B", 0.4911, 0.4904, 0.8891], ["B", 0.2956, 0.2688, 0.5909], ["O", 0.9678, 0.4841, 0.7437], ["O", 0.6555, 0.8205, 0.8183], ["B", 0.3423, 0.5787, 0.5364]]}, "structure_after_r2scan": {"lattice_angstrom": [[11.347, 0.0, 0.0], [0.0, 11.347, 0.0], [0.0, 0.0, 32.858]], "sites_fractional": [["Al", 0.9739, 0.9731, 0.4347], ["Ga", 0.2748, 0.2838, 0.4193], ["Al", 0.0177, 0.5141, 0.4435], ["Ga", 0.2928, 0.7785, 0.4213], ["Al", 0.4991, 0.989, 0.4236], ["Ga", 0.7218, 0.2043, 0.4213], ["Al", 0.4921, 0.4338, 0.4595], ["Ga", 0.774, 0.7687, 0.4296], ["As", 0.1118, 0.382, 0.3903], ["As", 0.3737, 0.1241, 0.3859], ["As", 0.1257, 0.8786, 0.3905], ["As", 0.3917, 0.6143, 0.3906], ["As", 0.6172, 0.3734, 0.3973], ["As", 0.8784, 0.1114, 0.3863], ["As", 0.6307, 0.8683, 0.3844], ["As", 0.8861, 0.6195, 0.3928], ["Al", 0.9991, 0.2508, 0.3455], ["Ga", 0.2448, 0.9988, 0.3444], ["Al", 0.0033, 0.7471, 0.3471], ["Ga", 0.2528, 0.5092, 0.3471], ["Al", 0.5021, 0.2532, 0.3457], ["Ga", 0.7471, 0.9958, 0.3426], ["Al", 0.4966, 0.7436, 0.3449], ["Ga", 0.7533, 0.5019, 0.3491], ["As", 0.1246, 0.125, 0.3022], ["As", 0.3754, 0.375, 0.3022], ["As", 0.1246, 0.625, 0.3022], ["As", 0.3754, 0.875, 0.3022], ["As", 0.6246, 0.125, 0.3022], ["As", 0.8754, 0.375, 0.3022], ["As", 0.6246, 0.625, 0.3022], ["As", 0.8754, 0.875, 0.3022], ["Al", 0.0, 0.0, 0.259], ["Ga", 0.25, 0.25, 0.259], ["Al", 0.0, 0.5, 0.259], ["Ga", 0.25, 0.75, 0.259], ["Al", 0.5, 0.0, 0.259], ["Ga", 0.75, 0.25, 0.259], ["Al", 0.5, 0.5, 0.259], ["Ga", 0.75, 0.75, 0.259], ["As", 0.1246, 0.375, 0.2158], ["As", 0.3754, 0.125, 0.2158], ["As", 0.1246, 0.875, 0.2158], ["As", 0.3754, 0.625, 0.2158], ["As", 0.6246, 0.375, 0.2158], ["As", 0.8754, 0.125, 0.2158], ["As", 0.6246, 0.875, 0.2158], ["As", 0.8754, 0.625, 0.2158], ["Al", 0.0, 0.25, 0.1727], ["Ga", 0.25, 0.0, 0.1727], ["Al", 0.0, 0.75, 0.1727], ["Ga", 0.25, 0.5, 0.1727], ["Al", 0.5, 0.25, 0.1727], ["Ga", 0.75, 0.0, 0.1727], ["Al", 0.5, 0.75, 0.1727], ["Ga", 0.75, 0.5, 0.1727], ["As", 0.1246, 0.125, 0.1295], ["As", 0.3754, 0.375, 0.1295], ["As", 0.1246, 0.625, 0.1295], ["As", 0.3754, 0.875, 0.1295], ["As", 0.6246, 0.125, 0.1295], ["As", 0.8754, 0.375, 0.1295], ["As", 0.6246, 0.625, 0.1295], ["As", 0.8754, 0.875, 0.1295], ["Al", 0.9941, 0.0003, 0.0844], ["Ga", 0.2461, 0.2554, 0.089], ["Al", 0.9928, 0.5034, 0.0854], ["Ga", 0.2501, 0.7516, 0.0875], ["Al", 0.5064, 0.9931, 0.0868], ["Ga", 0.7545, 0.2487, 0.0849], ["Al", 0.5045, 0.4948, 0.0871], ["Ga", 0.7508, 0.7537, 0.0823], ["As", 0.1179, 0.3726, 0.044], ["As", 0.3824, 0.1327, 0.0519], ["As", 0.1243, 0.8717, 0.0419], ["As", 0.3789, 0.6244, 0.0477], ["As", 0.6308, 0.3769, 0.0423], ["As", 0.8672, 0.1188, 0.0379], ["As", 0.6199, 0.8772, 0.0362], ["As", 0.8747, 0.624, 0.0376], ["Al", 0.0193, 0.2281, 0.0002], ["Ga", 0.2519, 0.0182, 0.012], ["Al", 0.0279, 0.7251, 0.9966], ["Ga", 0.2369, 0.5148, 0.0089], ["Al", 0.5061, 0.2417, 0.0047], ["Ga", 0.7065, 0.0331, 0.9899], ["Al", 0.5089, 0.7215, 0.9985], ["Ga", 0.7201, 0.5221, 0.9946], ["B", 0.7045, 0.7359, 0.5914], ["O", 0.5917, 0.6897, 0.5808], ["Sc", 0.003, 0.154, 0.6878], ["O", 0.9533, 0.3845, 0.5862], ["O", 0.2165, 0.2178, 0.9226], ["O", 0.722, 0.733, 0.7188], ["B", 0.0277, 0.1684, 0.4914], ["O", 0.247, 0.6562, 0.8618], ["B", 0.2316, 0.0189, 0.5364], ["O", 0.6102, 0.6338, 0.669], ["O", 0.9849, 0.4629, 0.492], ["B", 0.6709, 0.5036, 0.8501], ["Sc", 0.8031, 0.1848, 0.838], ["O", 0.32, 0.0219, 0.5102], ["O", 0.7318, 0.4334, 0.7449], ["O", 0.9343, 0.2985, 0.7201], ["O", 0.1491, 0.6361, 0.9815], ["B", 0.5861, 0.9078, 0.7956], ["O", 0.5753, 0.3593, 0.6599], ["B", 0.4729, 0.8654, 0.6611], ["Sc", 0.0702, 0.4481, 0.5409], ["B", 0.8295, 0.7799, 0.7027], ["B", 0.047, 0.1859, 0.8611], ["B", 0.6938, 0.3487, 0.6572], ["B", 0.6206, 0.7278, 0.692], ["B", 0.1811, 0.2257, 0.5342], ["Sc", 0.4861, 0.0933, 0.9206], ["B", 0.2591, 0.7629, 0.7499], ["Sc", 0.8775, 0.9348, 0.6225], ["O", 0.4091, 0.8848, 0.4462], ["O", 0.8004, 0.0219, 0.8658], ["O", 0.5559, 0.7593, 0.5105], ["B", 0.7311, 0.0499, 0.9009], ["O", 0.7035, 0.518, 0.8083], ["O", 0.8975, 0.7856, 0.8847], ["B", 0.3954, 0.4101, 0.9482], ["O", 0.3323, 0.6985, 0.7749], ["O", 0.5458, 0.823, 0.6928], ["O", 0.5005, 0.9204, 0.9247], ["Sc", 0.0656, 0.6082, 0.7005], ["O", 0.3406, 0.8049, 0.8969], ["O", 0.0362, 0.0739, 0.4685], ["O", 0.5353, 0.36, 0.5072], ["B", 0.6368, 0.1074, 0.4901], ["O", 0.0223, 0.8943, 0.5955], ["B", 0.9054, 0.0365, 0.766], ["O", 0.9673, 0.4627, 0.6743], ["B", 0.5043, 0.4332, 0.5392], ["O", 0.4044, 0.2441, 0.5799], ["B", 0.4115, 0.7547, 0.7987], ["O", 0.7884, 0.659, 0.6026], ["O", 0.4386, 0.7347, 0.8365], ["O", 0.693, 0.6742, 0.4646], ["O", 0.7407, 0.1783, 0.4854], ["O", 0.3995, 0.5206, 0.6358], ["O", 0.7215, 0.8602, 0.5928], ["O", 0.1807, 0.119, 0.553], ["O", 0.7556, 0.4776, 0.8764], ["O", 0.7631, 0.0097, 0.938], ["O", 0.474, 0.8653, 0.5628], ["O", 0.4106, 0.3179, 0.973], ["O", 0.2196, 0.908, 0.6211], ["B", 0.9806, 0.7696, 0.9128], ["B", 0.1464, 0.7273, 0.8601], ["B", 0.1376, 0.9062, 0.5891], ["O", 0.7647, 0.2382, 0.5539], ["O", 0.0652, 0.5876, 0.5821], ["Sc", 0.5779, 0.5215, 0.6247], ["B", 0.2233, 0.1412, 0.9537], ["O", 0.8386, 0.3032, 0.8977], ["B", 0.5514, 0.0676, 0.7474], ["O", 0.4167, 0.615, 0.8969], ["O", 0.3078, 0.4927, 0.9555], ["O", 0.355, 0.3765, 0.4518], ["B", 0.2744, 0.8042, 0.6288], ["O", 0.952, 0.2855, 0.9583], ["O", 0.4685, 0.8585, 0.7801], ["O", 0.164, 0.1887, 0.6799], ["O", 0.3768, 0.7964, 0.6511], ["O", 0.8781, 0.7112, 0.7999], ["B", 0.7092, 0.4152, 0.7853], ["O", 0.1436, 0.1397, 0.9862], ["Sc", 0.8197, 0.6047, 0.7593], ["B", 0.5896, 0.6671, 0.4835], ["O", 0.5936, 0.0804, 0.527], ["B", 0.2014, 0.6461, 0.4831], ["O", 0.2412, 0.2946, 0.6248], ["O", 0.9713, 0.2096, 0.8307], ["O", 0.6198, 0.1436, 0.6085], ["O", 0.7701, 0.4435, 0.9484], ["O", 0.221, 0.3227, 0.5549], ["O", 0.9324, 0.2036, 0.5145], ["O", 0.9147, 0.1087, 0.6336], ["B", 0.3138, 0.5315, 0.6596], ["Sc", 0.911, 0.535, 0.6181], ["O", 0.1284, 0.6145, 0.4535], ["O", 0.4691, 0.4203, 0.9145], ["O", 0.6409, 0.125, 0.8908], ["O", 0.3976, 0.7682, 0.9625], ["O", 0.3883, 0.6903, 0.5463], ["Sc", 0.5712, 0.2405, 0.5603], ["O", 0.2604, 0.7497, 0.4785], ["Sc", 0.5347, 0.1701, 0.6629], ["B", 0.9323, 0.2526, 0.9202], ["B", 0.5088, 0.7461, 0.5519], ["O", 0.5135, 0.5752, 0.4792], ["O", 0.6043, 0.0187, 0.781], ["Sc", 0.8217, 0.859, 0.8395], ["O", 0.7079, 0.3043, 0.8001], ["O", 0.2282, 0.5404, 0.684], ["O", 0.5766, 0.1321, 0.9766], ["B", 0.4197, 0.8379, 0.928], ["O", 0.0024, 0.1728, 0.9005], ["O", 0.2216, 0.7015, 0.6145], ["Sc", 0.3785, 0.8572, 0.5064], ["O", 0.555, 0.5147, 0.8572], ["O", 0.0966, 0.7304, 0.8994], ["Sc", 0.7595, 0.248, 0.738], ["O", 0.1096, 0.7831, 0.827], ["O", 0.754, 0.4232, 0.6308], ["O", 0.3952, 0.4823, 0.5429], ["O", 0.1509, 0.7268, 0.7394], ["O", 0.3718, 0.1939, 0.6698], ["B", 0.8147, 0.2088, 0.5183], ["O", 0.834, 0.8612, 0.6741], ["O", 0.9687, 0.7827, 0.953], ["O", 0.6021, 0.1515, 0.7246], ["O", 0.4428, 0.0227, 0.7354], ["O", 0.0315, 0.6697, 0.6449], ["O", 0.6047, 0.6214, 0.9787], ["O", 0.8703, 0.8781, 0.4522], ["O", 0.7528, 0.2534, 0.6722], ["O", 0.5767, 0.4237, 0.5721], ["B", 0.2612, 0.2234, 0.6592], ["O", 0.506, 0.9684, 0.6436], ["B", 0.4009, 0.9209, 0.7496], ["O", 0.2969, 0.8747, 0.7383], ["B", 0.365, 0.7039, 0.8698], ["B", 0.2542, 0.1756, 0.884], ["O", 0.2279, 0.5761, 0.5175], ["O", 0.1242, 0.245, 0.4983], ["O", 0.1667, 0.1721, 0.8546], ["B", 0.9524, 0.4158, 0.7128], ["O", 0.8234, 0.1216, 0.7755], ["O", 0.308, 0.055, 0.9576], ["Sc", 0.8472, 0.2622, 0.6084], ["Sc", 0.2582, 0.6601, 0.9331], ["B", 0.7838, 0.4107, 0.9107], ["O", 0.595, 0.0847, 0.4521], ["O", 0.9245, 0.725, 0.7213], ["Sc", 0.5828, 0.9772, 0.5866], ["B", 0.108, 0.6577, 0.6125], ["O", 0.92, 0.9424, 0.7926], ["O", 0.3658, 0.1424, 0.8791], ["O", 0.1873, 0.9124, 0.5504], ["Sc", 0.0139, 0.7974, 0.7776], ["O", 0.9667, 0.0381, 0.7305], ["B", 0.4814, 0.516, 0.8903], ["B", 0.2981, 0.2865, 0.5886], ["O", 0.9653, 0.5019, 0.7429], ["O", 0.6536, 0.8415, 0.8172], ["B", 0.3416, 0.5854, 0.5353]]}, "definitions": "The barrier for holes is the channel's valence edge less the insulator's, and that for electrons is the insulator's conduction edge less the channel's. By our own rule, the glass's valence edge passes over one filled level for every 20 anions, which in oxides usually puts it 0.2 to 0.7 eV under the highest, and with nitrogen can put it further. Its conduction edge passes over up to as many empty levels that are spread over fewer than ten atoms.", "run_times": ["r²SCAN and HSE06 on the channel's crystal in our DFT code (8 atoms): 41 s on 16 vCPUs (AMD EPYC).", "melt, quench and vibrations of the glass with PET-MAD, 6 runs (125 atoms): 2,438 to 2,941 s each on 4 vCPUs (AMD EPYC).", "r²SCAN relaxation of the glass in our DFT code, 6 runs (125 atoms): 363 to 1,267 s each on 16 vCPUs (AMD EPYC, Intel Xeon).", "levels of the glass in our DFT code, once with HSE06 and twice with dielectric-dependent PBE0, 6 runs (125 atoms): 294 to 540 s each on 16 vCPUs (AMD EPYC).", "melt and quench of the insulator on the channel with PET-MAD, 10 runs (250 atoms): 692 to 1,489 s each on 16 vCPUs (AMD EPYC, Intel Xeon).", "r²SCAN relaxation of the stack in our DFT code, 10 runs (250 atoms): 233 to 626 s each on 16 vCPUs (AMD EPYC, Intel Xeon)."]}